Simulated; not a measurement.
{"formula": "LaRh2GaSb", "space_group": "P4/nmm", "property": "Mössbauer parameters", "of": {"nucleus": "121Sb"}, "method": {"name": "r²SCAN", "program": "dft", "known_error": "In our tests its isomer shifts missed 16 measured ones by 0.5 mm/s on average, and its quadrupole couplings missed 83 measured ones of various elements, three of them Sb's, by 10% in the median."}, "notes": ["The parameters are for atoms at rest. Velocities are for the γ ray of 37.13 keV. The coupling is eQVzz, for the ground level's tabulated quadrupole moment Q of −543 mb (Stone, IAEA, INDC(NDS)-0833, 2021).", "The isomer shift is against InSb, from the density at the nucleus by a straight line that is fitted to the measured shifts of 16 sites. In our tests that line put InSb itself at +0.47 mm/s, and not at zero. How well it ranks similar crystals hasn't been tested.", "Spin–orbit coupling is left out, which can move the gradients at and beside Sb. In our tests it moved some heavy elements' by next to nothing, and Bi's in Bi₂Se₃ by over half."], "values": {"sites": {"Sb": {"isomer_shift_mm_per_s": 2.06, "quadrupole_coupling_mm_per_s": 1.65, "Vzz_1e21_V_per_m2": -3.77, "asymmetry": 0, "Vzz_axis": "along c (towards a neighbouring Rh)"}}}, "structure": {"origin_choice": 2, "cell": {"a": 4.374, "c": 10.574}, "sites": [["La", "2c", 0.25, 0.25, 0.2608], ["Rh", "2a", 0.75, 0.25, 0], ["Rh", "2c", 0.25, 0.25, 0.6158], ["Ga", "2b", 0.75, 0.25, 0.5], ["Sb", "2c", 0.25, 0.25, 0.8608]], "relaxed_in": "r²SCAN", "starting_structure": "a calculated one from the Open Quantum Materials Database"}, "ground_state": {"method": "r²SCAN", "program": "dft", "energy_above_hull_meV_per_atom": 50, "magnetic_order": "none"}, "notes_on_the_results": {"notes": ["By Löwdin's projections, Sb's valence shell holds 1.48 s and 3.41 p electrons, of which the p orbital along the axis of Vzz holds 1.13 electrons, and the two across it 1.14 each on average. These counts move charge from anions to cations, so they compare only between sites with like neighbours, and to about 0.03 electron. In our tests an imbalance of under 0.2 electron followed the gradient poorly. In a few test crystals an s electron was worth about −19 mm/s of shift, and a p electron +1."]}, "run_times": {"this_property": ["r²SCAN single point with electric field gradients, 2 runs (10 atoms): 14 s (968 k-points) and 18 s (1,960 k-points) on 16 vCPUs (AMD EPYC).", "r²SCAN single point (10 atoms, 432 k-points): 32 s on 4 vCPUs (AMD EPYC).", "Together these used 11 vCPU-minutes."]}}